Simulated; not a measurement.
{"formula": "SiS", "space_group": "Cmc2_1", "property": "spontaneous polarisation and its reversal", "method": {"name": "r²SCAN+rVV10, by the Berry phase along a path from a relaxed non-polar structure, at 0 K", "program": "The DFT code, with our own scripts for that structure, the path, the branch and the barrier", "known_error": "In our tests on 22 ferroelectric phases, the polarisation at 0 K was typically 28% from the one measured at finite temperature and usually too high, by half or more in all five with barriers under 5 meV per atom. At worst it was 6.6 times the measured one in SrBi₂Ta₂O₉ and 3.5 times in Sn₂P₂S₆, or 1.9 and 2.3 times other published values, which we took up only after seeing those misses. No measurement tests the barrier or the field."}, "notes": ["The polarisation is the change from the reference, a non-polar structure halfway to the reversed crystal, on the one branch that the Berry phase follows over 5 points of a path from there to the crystal, which are interpolated and not relaxed. It is the charge that this route carries, and one that moves other atoms, or turns whole molecules, can give another size or the opposite sign.", "The reference was relaxed with its symmetry held, and is given with its own axes, origin and order of sites.", "The shifts of the crystal's sites run from the reference to the crystal, and are measured from the mean of the S atoms."], "caution": "Some of these results are doubtful; see the notes after them.", "structure": {"cell": {"a": 3.315, "b": 13.579, "c": 3.934}, "sites": [["Si", "4a", 0, 0.0483, 0], ["S", "4a", 0, 0.3506, 0.4758]], "relaxed_in": "r²SCAN+rVV10", "starting_structure": "a calculated one from the Alexandria database"}, "values": {"spontaneous_polarisation_μC_per_cm2": 0.8, "switching_barrier_upper_bound_meV_per_atom": 0.1, "polar_well_depth_upper_bound_meV_per_atom": 0.1, "ideal_switching_field_upper_bound_MV_per_cm": null, "its_components_along_the_axes_μC_per_cm2": {"c": 0.8}, "quanta_between_branches_μC_per_cm2": {"c": 71.2}, "shifts_along_the_polarisation_Å": {"Si": 0.1, "S": 0.0}, "reference_band_gap_eV": 0.18, "reference_energy_above_the_crystal_meV_per_atom": 0.1, "reference_structure": {"space_group": "Cmcm", "cell": {"a": 3.315, "b": 13.598, "c": 3.935}, "sites": [["Si", "4c", 0, 0.0483, 0.25], ["S", "4c", 0, 0.6495, 0.25]]}}, "ground_state": {"method": "r²SCAN+rVV10", "program": "dft", "energy_above_hull_meV_per_atom": 76, "magnetic_order": "none"}, "notes_on_the_results": {"notes": ["The energy hardly changes along the path, so the calculation can't tell whether the crystal is polar at all.", "No switching field is given, since that needs a clear barrier, and a polarisation that is sizeable and grows steadily all along the path.", "The path has a gap at every point that was calculated.", "The search went on to far references, which take a large shear, or a shift of over 1.2 Å for some atom or 0.56 Å as a root mean square, but any that DFT was given couldn't be relaxed, or changed too far as it relaxed.", "The remaining notes are on the crystal's structure and ground state.", "In r²SCAN+rVV10, a gap as narrow as this crystal's is often half the real one, or less."]}, "run_times": {"this_property": ["r²SCAN+rVV10 relaxation, 4 runs (4 atoms): from 7 s (450 k-points, 3 steps) to 20 s (216 k-points, 26 steps) on 4 vCPUs (AMD EPYC), summing to 46 s.", "r²SCAN+rVV10 relaxation, 2 runs (4 atoms): 12 s (2,992 k-points, 6 steps) and 16 s (480 k-points, 17 steps) on 16 vCPUs (AMD EPYC).", "r²SCAN+rVV10 single point with band energies, 2 runs (4 atoms, 280 k-points): 6 s (bands at 240 k-points) and 7 s (bands at 17 k-points) on 4 vCPUs (AMD EPYC).", "r²SCAN+rVV10 single point with Berry-phase polarisation, 5 runs (4 atoms, 2,700 k-points): 12 to 16 s each on 16 vCPUs (AMD EPYC), summing to 75 s.", "Together these used 31 vCPU-minutes."]}}